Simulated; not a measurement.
{"formula": "Ca2ScAlSe5", "space_group": "Cmc2_1", "property": "large polarons", "method": {"name": "r²SCAN, by Fröhlich's model and Feynman's solution of it, from the band masses, the Born charges and the vibrations at Γ", "program": "dft", "known_error": "In our tests on six simple semiconductors and halides, the electrons' coupling lay within 20% of the value that follows from measurements in five (listed by Devreese, arXiv:cond-mat/0004497) and was half of it in CuCl (whose measured phonon we took from memory), and holes, edges of d or f bands and compounds of Pb, Bi or Po weren't tested."}, "notes": ["Spin–orbit coupling is left out. Where an edge is made of the levels of Se, other than s levels, it can change that carrier's mass severalfold, and the other values change with the mass.", "Masses are in electron masses, at the polar phonons' energy from each band edge, and α is the Fröhlich coupling. The model leaves out short-range forces, which can trap a carrier whatever its α.", "Here k is in the reciprocal vectors of the cell that is given.", "The remaining notes are on the crystal's structure and ground state.", "The gap in r²SCAN is typically 20 to 30% too narrow, by our tests."], "structure": {"cell": {"a": 3.927, "b": 17.604, "c": 12.599}, "sites": [["Ca", "4a", 0, 0.1137, 0], ["Ca", "4a", 0, 0.1291, 0.351], ["Sc", "4a", 0, 0.2094, 0.6434], ["Al", "4a", 0, 0.4393, 0.2423], ["Se", "4a", 0, 0.0474, 0.6325], ["Se", "4a", 0, 0.2888, -0.0012], ["Se", "4a", 0, 0.309, 0.2967], ["Se", "4a", 0, 0.3573, 0.6699], ["Se", "4a", 0, 0.4977, 0.9044]], "relaxed_in": "r²SCAN", "starting_structure": "a calculated one from the Alexandria database"}, "values": {"electron_frohlich_coupling": 1.92, "electron_polaron_binding_meV": 53, "electron_polaron_mass_m_e": 0.89, "hole_frohlich_coupling": 1.98, "hole_polaron_binding_meV": 56, "hole_polaron_mass_m_e": 1.1, "mean_longitudinal_polar_phonon_meV": 27}, "ground_state": {"method": "r²SCAN", "program": "dft", "energy_above_hull_meV_per_atom": 34, "magnetic_order": "none"}, "notes_on_the_results": {"notes": ["ε∞ is 6.29 and ε₀ is 17.2, and 1/ε∞ − 1/ε₀, as a mean over directions, is 0.101. The longitudinal polar modes that screen most lie between 11 and 45 meV. One mean stands for them only roughly.", "Electrons, at the zone-boundary point k = (0, 1, 0): the conductivity mass is 0.57, and α uses ⟨√m⟩² = 0.67. Summed over the polar modes, α is 1.92, and with a mean phonon of 27 meV the length √(ħ/2mω) is 14.5 Å. The polaron is bound by 53.3 meV, and its mass is 0.89. With the band's anisotropy, the coupling is taken to add to the polaron's mass as α = 2.23 would in a round band. By direction and band, the masses run from about 0.31 to 2.0 or more, so one mass stands for them only roughly.", "Holes, at Γ: the conductivity mass is 0.65, and α uses ⟨√m⟩² = 0.74. Summed over the polar modes, α is 1.98, and with a mean phonon of 28 meV the length √(ħ/2mω) is 13.7 Å. The polaron is bound by 56.1 meV, and its mass is 1.1. With the band's anisotropy, the coupling is taken to add to the polaron's mass as α = 2.50 would in a round band. By direction and band, the masses run from about 0.28 to 1.4 or more, so one mass stands for them only roughly."]}, "run_times": {"this_property": ["r²SCAN DFPT Γ-point phonons, permittivity and Born charges with their ground state (18 atoms, 40 k-points, further k-points of its own for the field's response): 4.9 min on 16 vCPUs (Intel Xeon).", "r²SCAN single point with band energies, 2 runs (18 atoms, 24 k-points, bands at 56 k-points): 12 to 48 s each on 16 vCPUs.", "Together these used 95 vCPU-minutes."]}}